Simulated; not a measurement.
{"formula": "C8H8Cu2N8", "space_group": "P2_1/c", "property": "doping limits", "method": {"name": "r²SCAN+rVV10 supercells of the charged native defects, at one k-point, corrected for their size, and set against HSE06's band edges", "program": "VASP 6.6.1, with our DFT code for the band edges and the permittivity, and pydefect 0.10.1 for the correction", "known_error": "Where two crystals' limits differed by 0.75 eV or more, the one with the lower value had reached the higher measured carrier density in 26 of 26 p-type pairs, mostly against three oxides, and 36 of 47 n-type ones, and in wide gaps the limits can be too hopeful by 0.7 eV or more."}, "notes": ["A limit is the Fermi level at which the first of these native defects costs nothing, and says nothing of whether a dopant dissolves or is shallow.", "The remaining notes are on the crystal's structure and ground state.", "The gap in r²SCAN+rVV10 is typically 20 to 30% too narrow, by our tests."], "structure": {"cell": {"a": 5.961, "b": 12.711, "c": 8.429, "beta": 118.93}, "sites": [["Cu", "4e", 0.038, 0.1526, 0.4962], ["C", "4e", 0.0302, 0.0286, 0.0878], ["C", "4e", 0.0597, 0.2461, 0.3364], ["C", "4e", 0.4382, 0.5622, 0.8049], ["C", "4e", 0.479, 0.1013, 0.2545], ["N", "4e", 0.0555, 0.2013, 0.7207], ["N", "4e", 0.2914, 0.5657, 0.1319], ["N", "4e", 0.304, 0.0234, 0.2118], ["N", "4e", 0.3176, 0.0388, 0.6004], ["H", "4e", 0.0227, 0.6115, 0.4368], ["H", "4e", 0.0694, 0.0083, 0.8468], ["H", "4e", 0.3504, 0.637, 0.8017], ["H", "4e", 0.4294, 0.1803, 0.202]], "relaxed_in": "r²SCAN+rVV10", "starting_structure": "a measured one from the Crystallography Open Database"}, "values": {"host_band_gap_eV": 4.09, "p_type_limit_above_valence_band_eV": null, "n_type_limit_below_conduction_band_eV": 1.57, "growth_for_these_limits": "the one that needs the least gas"}, "ground_state": {"method": "r²SCAN+rVV10", "program": "our DFT code", "energy_above_hull_meV_per_atom": 247, "magnetic_order": "none"}, "notes_on_the_results": {"notes": ["The limits are from vacancies of Cu, C, N and H; the vacancies of whole C₆N₆H₈ and CN groups; interstitial Cu, C, N and H; the antisites Cu on C, Cu on N, Cu on H, C on Cu, C on N, C on H, N on Cu, N on C, N on H, H on Cu, H on C and H on N. Of the sites of C, N and H, only three each were calculated. Net charges are in brackets, with any spin. The elements' usual charges are no guide here, so each is taken with its electrons paired at growing charges of both signs, up to one that is too great for it, and beyond 4 only as far as its ions' full charges lead. Unpaired electrons are tried where one of those states has a level for them. A listed state needn't be the defect's stable one anywhere in the gap, and at a high charge may include carriers that the host traps beside it. A defect that rebuilds its bonds in a way that wasn't calculated may cost less, which would make a limit too hopeful. No group was calculated as an interstitial. The supercell has 104 atoms, and its images lie 8.4 Å apart. There, at one mean-value k-point, away from Γ, VASP relaxed 376 defect structures with PBEsol, and then, with r²SCAN+rVV10, each defect's best at each charge that it held. A relaxation stops, often at its first step in the second functional, once it is predicted to gain under 4 meV more in the first or 8 meV in the second, and that gain is counted. One that runs out of steps may have up to 50 meV left. The size correction (after Kumagai and Oba) uses a static permittivity of 3.6 to 3.9 by axis.", "Aligned by the mean electrostatic potential, HSE06's valence-band top lies 0.82 eV below r²SCAN+rVV10's, and its conduction-band bottom 0.51 eV above r²SCAN+rVV10's, whose gap is 2.76 eV with the supercell's settings. HSE06 can make a gap this wide too narrow, and both limits too hopeful. In our tests the limits were up to 0.7 eV too hopeful in main-group oxides and nitrides, and the gaps fell shortest in salts, while those of titanates and a tantalate were about right. The chemical potentials are bounded by the crystal's competing phases, calculated in our DFT code with r²SCAN+rVV10 at 0 K, and by H₂ and N₂ at 1000 K and 1 bar, with free energies from CODATA and the NIST-JANAF tables. Any lower form of its own formula is ignored. These energies put the crystal 247 meV per atom above its competing phases of other formulas, so it is taken as level with them, which narrows the chemical potentials' range or fixes them. No growth is in equilibrium with so unstable a crystal. Its own atoms' chemical potentials are on average 0.25 eV higher than those that are used, and one element's may be many times that, which could shift a limit either way. By that average the C₆N₆H₈ vacancy, which sets the p-type limit, would cost 4.9 eV more. So that limit doesn't count as a value, by any hybrid's band edges.", "p-type limit, only for information: 2.40 eV, counted from the valence-band top into the gap. With the Fermi level there, the C₆N₆H₈ vacancy (+, spin 1/2) costs nothing. This is with chemical potentials, counted from the elements at 0 K, of 0.00 eV for Cu, 0.00 eV for C, −0.13 eV for N and −0.44 eV for H, in equilibrium with elemental C, elemental Cu, solid C₃H₆N₆ and solid NH₃ from the Materials Project. By these energies the crystal can't form from H₂ and N₂ at 1000 K and 1 bar (−0.71 eV for H and −1.03 eV for N), so the growth that needs the least of those gases is taken, whether or not it is the best. For p-type doping it is usually the worst.", "In that growth, with the Fermi level at the valence-band top, the formation energies, in the order in which the donors would pin it, are −2.40 eV for the C₆N₆H₈ vacancy (+, spin 1/2), −2.30 eV for the C₆N₆H₈ vacancy (2+, spin 1), −1.06 eV for N on C (+), −0.73 eV for the CN vacancy (+), 0.22 eV for interstitial H (+), 0.36 eV for interstitial Cu (+), 1.87 eV for the C vacancy (2+), 2.15 eV for Cu on C (2+, spin 1/2), 1.15 eV for C on N (+), 1.84 eV for H on C (+, spin 1), 2.06 eV for the N vacancy (+), 2.15 eV for C on H (+), 4.98 eV for Cu on N (2+), 2.52 eV for C on Cu (+), 2.61 eV for Cu on C (+, spin 1), 3.27 eV for interstitial N (+) and 4.53 eV for Cu on N (+, spin 1/2). Where a defect costs more at a greater charge, by these energies it never takes that charge with the Fermi level in the gap. Around the C₆N₆H₈ vacancy (+, spin 1/2), its 4 nearest C (at first 3.59 to 4.12 Å away) move about 0.05 Å inwards, and its 6 nearest N (at first 3.60 to 4.31 Å away) move by up to 0.1 Å outwards and 0.1 Å inwards, counted from where the group's middle was.", "n-type limit: 1.57 eV, counted from the conduction-band bottom into the gap. With the Fermi level there, C on N (−) costs nothing. This is with chemical potentials, counted from the elements at 0 K, of 0.00 eV for Cu, 0.00 eV for C, 0.00 eV for N and −0.58 eV for H, in equilibrium with elemental C, elemental Cu and solid C₃H₆N₆. By these energies the crystal can't form from H₂ and N₂ at 1000 K and 1 bar (−0.71 eV for H and −1.03 eV for N), so the growth that needs the least of those gases is taken, whether or not it is the best. For p-type doping it is usually the worst.", "In that growth, with the Fermi level at the conduction-band bottom, the formation energies, in the order in which the acceptors would pin it, are −1.57 eV for C on N (−), −0.90 eV for H on C (−), −0.58 eV for the H vacancy (−), −0.45 eV for the Cu vacancy (−), −0.40 eV for the C vacancy (−, spin 1/2), −0.55 eV for N on H (2−), −0.16 eV for the C vacancy (2−), −0.07 eV for interstitial H (−), −0.01 eV for N on H (−, spin 1/2), 0.53 eV for H on C (2−, spin 1/2), 0.38 eV for H on N (−, spin 1/2), 0.79 eV for H on N (2−), 0.83 eV for the N vacancy (2−, spin 1/2), 1.33 eV for H on C (3−), 0.51 eV for the N vacancy (−), 0.69 eV for Cu on C (−), 0.80 eV for N on C (−), 1.90 eV for Cu on H (2−), 3.00 eV for Cu on C (3−), 1.02 eV for Cu on H (−, spin 1/2), 2.17 eV for interstitial Cu (2−, spin 1/2), 2.31 eV for C on H (2−, spin 1/2), 1.20 eV for H on Cu (−, spin 1/2), 2.59 eV for interstitial N (2−, spin 1/2), 2.64 eV for Cu on N (2−), 4.10 eV for interstitial Cu (3−), 2.84 eV for H on Cu (2−), 4.55 eV for the N vacancy (3−), 1.61 eV for interstitial Cu (−), 2.23 eV for C on H (−, spin 1), 2.24 eV for Cu on N (−, spin 1/2), 2.30 eV for interstitial N (−), 4.98 eV for interstitial C (2−), 2.97 eV for the CN vacancy (−) and 3.24 eV for interstitial C (−, spin 1/2). Where a defect costs more at a greater charge, by these energies it never takes that charge with the Fermi level in the gap. For a lower form of the N vacancy (3−), a lower form of interstitial Cu (3−), a lower form of interstitial C (2−), interstitial N (3−), a lower form of Cu on C (3−), C on Cu (−), C on H (3−), N on Cu (2−), a lower form of N on C (−) and a lower form of H on Cu (2−) there is only a rough estimate from PBEsol, by which each would pin the Fermi level later. C on N (−) has 3 C at 1.39 to 1.48 Å, where N had 3 C at 1.35 to 1.45 Å.", "The Cu vacancy (+), the C vacancy (4+), the C vacancy (+), the C vacancy (3+), the N vacancy (3+), the N vacancy (2+), the H vacancy (+), the C₆N₆H₈ vacancy (4+), the C₆N₆H₈ vacancy (3+), the CN vacancy (3+), the CN vacancy (2+), interstitial Cu (3+), interstitial Cu (2+), interstitial C (2+), interstitial C (+), interstitial N (3+), interstitial N (2+), interstitial H (3+), interstitial H (2+), Cu on C (3+), Cu on N (4+), Cu on N (3+), Cu on H (2+), Cu on H (+), C on Cu (3+), C on Cu (2+), C on N (3+), C on N (2+), C on H (3+), C on H (2+), N on Cu (2+), N on Cu (+), N on C (3+), N on C (2+), N on H (2+), N on H (+), H on Cu (2+), H on Cu (+), H on C (3+), H on C (2+), H on N (2+) and H on N (+) are left out, since each doesn't hold that charge here, and takes electrons from the valence band or from distant atoms. The Cu vacancy (3−), the Cu vacancy (2−), the C vacancy (4−), the C vacancy (3−), the H vacancy (3−), the H vacancy (2−), the C₆N₆H₈ vacancy (2−), the CN vacancy (3−), the CN vacancy (2−), interstitial Cu (4−), interstitial C (4−), interstitial C (3−), interstitial H (3−), interstitial H (2−), Cu on C (2−), Cu on N (4−), Cu on N (3−), Cu on H (4−), Cu on H (3−), C on Cu (3−), C on Cu (2−), C on N (3−), C on N (2−), N on Cu (4−), N on Cu (3−), N on C (3−), N on C (2−), N on H (4−), N on H (3−), H on Cu (4−), H on Cu (3−), H on N (4−) and H on N (3−) are left out, since each doesn't hold that charge here, and gives electrons to the conduction band or to distant atoms. Whether a defect holds a charge was tested only in PBEsol or r²SCAN, so a state that is left out might be held with the Fermi level between r²SCAN's band edge and HSE06's. One of the runs for each of the C vacancy (2+), the N vacancy (+), the N vacancy (3+), interstitial C (2+), interstitial N (+), Cu on C (+, spin 1), Cu on N (2+), C on Cu (3+), C on H (+), C on H (3+), H on C (+, spin 1) and Cu on C (3−) gave no usable energy, so a cheaper form may have been missed. A hole or an electron in a wide orbital that is made of a band's own states is taken to move with that band's edge from r²SCAN to HSE06. The formation energies above include that change, which is 1.02 eV for the CN vacancy (−), 1.02 eV for interstitial Cu (3−), 1.02 eV for interstitial C (2−), 1.02 eV for Cu on H (2−), 0.51 eV for Cu on H (−, spin 1/2) and 1.02 eV for H on Cu (2−)."]}, "run_times": {"this_property": ["Our DFT code, r²SCAN single point, 2 runs (52 atoms): 8 s (24 k-points) and 11 s (90 k-points) on 16 vCPUs (AMD EPYC).", "Our DFT code, r²SCAN single point with band energies, 3 runs (52 atoms): from 10 s (24 k-points, bands at 22 k-points) to 23 s (24 k-points, bands at 60 k-points) on 16 vCPUs (AMD EPYC), summing to 43 s.", "Our DFT code, HSE06 single point with band energies (52 atoms, 24 k-points, bands at 4 k-points): 3.0 min on 32 vCPUs (AMD EPYC).", "Our DFT code, r²SCAN DFPT Γ-point phonons, permittivity and Born charges with their ground state (52 atoms, 40 k-points, further k-points of its own for the field's response): 3.8 min on 16 vCPUs (AMD EPYC).", "pydefect, finite-size charge corrections, 417 runs: 2 to 5 s each on 4 vCPUs, summing to 18 min.", "Its runs, timed or not, include those on the perfect crystal, and any on an element, but not those behind its hull of competing phases."]}}